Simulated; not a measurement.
{"kind": "a ferroelectric domain wall's energy and its barrier to moving", "material": "Hf₀.₅Zr₀.₅O₂ (ordered, in planes that alternate along a)", "phase": "the polar orthorhombic phase (Pca2₁), with its long axis a, its polar and spacer layers of oxygen stacked along b, and its polar axis c. Its non-polar parent is taken as the cubic fluorite", "condition": "on its own relaxed lattice", "wall": "180° wall on (010), with the tetragonal pattern reversed and the polar layers in register, which is locally Pbca", "domains": "B is A under the operation (a,b,−c) about a cation's site of the cubic fluorite. The tetragonal pattern is the oxygen columns' alternating shift along a.", "route": "As the wall moves, each oxygen stays within its own tetrahedron of cations. A layer at the wall can shear into the monoclinic phase, which may be lower, and isn't counted as a form of this wall.", "method": "Plane-wave PAW DFT at 0 K, with no applied field and no zero-point energy, in our DFT code, whose builds are named with the runs below. The main method is r²SCAN+rVV10, on whose forces the structures were relaxed. The periodic cell has 132 sites and two walls, and is 55 Å long. Its first two vectors are the single domain's, and its third was free. The two domains were joined at a plane and relaxed, from 1 start. The learned potential PET-MAD then relaxed 15 shaken or shifted copies of one wall, and found no other low form that passed our tests, which bar a sheared one. The step is a climbing elastic band of 11 images, on which one wall moves by 5.04 Å to its next like place, everywhere at once. PET-MAD relaxed 4 starting paths, and DFT 2 of them, with steps that the potential proposed. The barrier counts from the wall's own form, and a band can pass a monoclinic layer that lies lower than its images show. For those starts and steps, a rough term for long-range electric fields was added to the potential. All that was done again in r²SCAN and PBEsol, each from its own relaxed crystal. The values in LDA and HSE06 are single points on the main method's structures, stretched to each one's own lattice, which tend to agree better than separate relaxations would. Our DFT code's energies are on a 4×4×1 k-mesh through Γ, where the relaxations had it shifted, at a cutoff of 540 eV (510 in HSE06). Its search for lower electronic states was on for each of those points, which were closed shells, without spin. A real wall moves far more easily, by small nuclei and with the help of heat.", "numerical_checks": "In a few early wurtzites and PbTiO₃, VASP's wall energies and barriers on the same structures lay within 3% of these. In 19 walls a search three times as wide changed no energy by over 0.1%, and lowered no barrier by over 3.4 mJ/m² (7%). In short cells of 17 wurtzites and PbTiO₃ the RPA's wall energies lay 3 to 14% over r²SCAN's, and its barriers within 9%. In AgI, CuI and CuBr its energies were 25 to 290% higher, and its barriers up to 41%. In nine fluorites its energies lay within 3%, but for the Pbca wall's, which were about 10 mJ/m² (35 to 71%) lower, and its barriers were up to 54% higher. In longer cells GaN's values moved by under 1%, and the energy and barrier of PbTiO₃'s 90° wall by 1.5 and 11%.", "series": ["Domain walls in Hf₀.₅Zr₀.₅O₂ (ordered, in planes that alternate along a), on its own relaxed lattice, changing the wall", "The 180° wall on (010), with the tetragonal pattern reversed and the polar layers in register, which is locally Pbca, moving so that each oxygen stays within its own tetrahedron of cations, in crystals of the fluorite family on their own lattices, changing the crystal"], "lab_check": "No measured wall energy, barrier or binding energy was found for HfO₂ or ZrO₂, so these values are unchecked. Of the first twelve 180° walls calculated in Hf₀.₅Zr₀.₅O₂, the main method's lowest is the one that is locally Pbca, which is the one that has been imaged (PMC8814215). That is a weak test, since earlier calculations agree. A preprint's line scans find more La at two of HfO₂'s walls than in the domains (arXiv:2603.15041), and our mark, set beforehand, was that La paired with a vacancy binds by over 0.05 eV at more than half of the walls. It does so at four of the six that were calculated, one of them by only 0.07 eV, and the other two give no binding, since the vacancy hops. That too is weak, as it tests only a sign, and our rule for telling a hop was settled after those runs.", "wall_energy_mJ_per_m2": {"r²SCAN+rVV10": -30.5, "r²SCAN": -19.1, "PBEsol": -24.0, "LDA": -32.0, "HSE06": -12.0}, "barrier_to_one_step_mJ_per_m2": {"r²SCAN+rVV10": 562.1, "r²SCAN": 527.8, "PBEsol": 514.6, "LDA": 524.6, "HSE06": 515.0}, "agreement": "The methods agree on the sign of the wall's energy, and span 62% of the largest value. The methods agree on the sign of the barrier, and span 8% of the largest value.", "frame": "The wall lies in the xy plane, with the domain A above it and B below, and a step moves it upwards, so that B grows. From the non-polar parent, A's cations are shifted against its anions towards +x, and B's towards −x, and at a 90° wall both towards +z as well. A row is a line of atoms along x.", "in_r²SCAN+rVV10": {"single_domain": {"lattice_Å": {"a": 5.251, "b": 5.039, "c": 5.063}, "change_of_polarisation_as_the_wall_passes_by_Berry_phases_µC_per_cm2": 108.0}, "expansion_across_the_wall_pm": -3, "offset_of_A's_cation_lattice_from_B's_along_x_and_y_pm": [-9, 1], "rows_across_the_wall": {"columns": "element, height above the wall (Å), shift along x (Å) from the middle of its four cations in the cubic parent", "rows": ["O -7.6 0.577", "O -7.6 0.579", "O -5.0 0.002", "O -5.0 0.002", "O -2.5 0.605", "O -2.5 0.616", "O 0.0 0.014", "O 0.0 -0.014", "O 2.5 -0.616", "O 2.5 -0.605", "O 5.0 -0.002", "O 5.0 -0.002", "O 7.6 -0.579", "O 7.6 -0.577"]}, "bonds_and_charges": {"about": "An ion's neighbours are the counter-ions within 1.27 times the mean of its three shortest bonds.", "in_a_domain": {"O": {"least_and_most_Bader_charge": [-1.36, -1.34]}, "Hf": {"ions_by_number_of_neighbours": {"7": 2}, "shortest_mean_longest_bond_Å": [2.029, 2.144, 2.23], "least_and_most_Bader_charge": [2.73, 2.73]}, "Zr": {"ions_by_number_of_neighbours": {"7": 2}, "shortest_mean_longest_bond_Å": [2.035, 2.159, 2.252], "least_and_most_Bader_charge": [2.69, 2.69]}}, "within_2.9_Å_of_the_wall": {"O": {"least_and_most_Bader_charge": [-1.36, -1.34]}, "Hf": {"ions_by_number_of_neighbours": {"7": 2}, "shortest_mean_longest_bond_Å": [2.029, 2.142, 2.212], "least_and_most_Bader_charge": [2.73, 2.73]}, "Zr": {"ions_by_number_of_neighbours": {"7": 2}, "shortest_mean_longest_bond_Å": [2.037, 2.157, 2.225], "least_and_most_Bader_charge": [2.69, 2.69]}}, "the_same_at_the_top_of_the_step": {"Zr": {"ions_by_number_of_neighbours": {"7": 2, "8": 1}, "shortest_mean_longest_bond_Å": [2.035, 2.187, 2.462], "least_and_most_Bader_charge": [2.69, 2.7]}, "Hf": {"ions_by_number_of_neighbours": {"7": 2, "8": 1}, "shortest_mean_longest_bond_Å": [2.03, 2.171, 2.385], "least_and_most_Bader_charge": [2.72, 2.76]}, "O": {"least_and_most_Bader_charge": [-1.37, -1.33]}}}, "step": {"wall's_area_in_the_cell_Å2": 26.6, "images'_energies_meV": [0, 114, 609, 932, 749, 409, 46, 434, 752, 933, 614, 120, 0], "share_of_the_step's_dipole_by_formal_charges": [0.0, 0.07, 0.18, 0.34, 0.45, 0.49, 0.5, 0.51, 0.55, 0.66, 0.81, 0.93, 1.0], "furthest_move": "O, by 1.79 Å", "order": "The cell's 2 moving rows go one after another.", "field_that_would_tilt_every_image_below_the_start_to_first_order_MV_per_cm": 37.0}}, "in_r²SCAN": {"lattice_Å": {"a": 5.266, "b": 5.051, "c": 5.078}, "change_of_polarisation_as_the_wall_passes_by_Berry_phases_µC_per_cm2": 103.9}, "in_PBEsol": {"lattice_Å": {"a": 5.242, "b": 5.034, "c": 5.056}, "change_of_polarisation_as_the_wall_passes_by_Berry_phases_µC_per_cm2": 109.0}, "band_edges": {"about": "On the k-mesh, with the potentials lined up in the middles of the domains.", "r²SCAN+rVV10": {"gap_of_a_single_domain_eV": 4.616, "gap_of_the_cell_with_walls_eV": 4.512, "shifts_of_its_valence_and_conduction_edges_eV": [-0.01, -0.11]}, "HSE06": {"gap_of_a_single_domain_eV": 5.744, "gap_of_the_cell_with_walls_eV": 5.632, "shifts_of_its_valence_and_conduction_edges_eV": [-0.01, -0.12]}}, "structure_in_r²SCAN+rVV10": {"about": "The atoms within 5.5 Å of the plane where the domains were joined, in Å.", "cell": [[5.063, 0.0, 0.0], [0.0, 5.251, 0.0], [0.0, 0.014, 55.361]], "atoms": ["O 1.314 1.381 -4.825", "O 3.843 1.222 -4.819", "O 1.311 4.029 -5.234", "O 3.844 3.865 -5.228", "Zr 0.043 2.795 -3.853", "Hf 2.581 -0.174 -3.861", "O 1.892 0.666 -2.137", "O 4.447 1.952 -2.112", "O 1.928 3.299 -2.907", "O 4.435 4.581 -2.881", "Hf 0.023 0.176 -1.156", "Zr 2.552 2.446 -1.165", "O 1.283 1.360 0.225", "O 3.812 1.242 0.219", "O 1.252 3.889 -0.228", "O 3.786 4.006 -0.222", "Zr -0.017 2.803 1.162", "Hf 2.511 -0.178 1.152", "O 0.607 1.950 2.904", "O 3.162 0.668 2.878", "O 0.642 4.584 2.133", "O 3.150 3.297 2.108", "Hf -0.046 0.171 3.858", "Zr 2.492 2.454 3.849", "O 1.224 1.221 5.231", "O 3.754 1.384 5.224", "O 1.222 3.868 4.821", "O 3.755 4.027 4.815"]}, "run_times": ["r²SCAN+rVV10 relaxation of the unit cell in our DFT code, with starts or steps proposed by the learned potential PET-MAD, and its Berry phases (12 atoms): 67 s on 8 vCPUs (AMD EPYC).", "r²SCAN+rVV10 relaxations and elastic bands of a clean wall in our DFT code, with starts or steps proposed by the learned potential PET-MAD and a rough term for long-range fields, 2 runs (132 atoms): 12,487 to 25,402 s each on 16 vCPUs (Intel Xeon).", "r²SCAN+rVV10 single points in our DFT code, with a search for lower electronic states (132 atoms): 756 s on 16 vCPUs (AMD EPYC).", "LDA relaxation of the unit cell in our DFT code, with starts or steps proposed by the learned potential PET-MAD, and its Berry phases (12 atoms): 161 s on 8 vCPUs (Intel Xeon).", "LDA single points in our DFT code, with a search for lower electronic states (132 atoms): 190 s on 16 vCPUs (AMD EPYC).", "HSE06 relaxation of the unit cell in our DFT code, with starts or steps proposed by the learned potential PET-MAD (12 atoms): 289 s on 8 vCPUs (Intel Xeon).", "HSE06 single points in our DFT code, with a search for lower electronic states (132 atoms): 135 s on one H100.", "r²SCAN relaxation of the unit cell in our DFT code, with starts or steps proposed by the learned potential PET-MAD, and its Berry phases (12 atoms): 382 s on 8 vCPUs (Intel Xeon).", "r²SCAN relaxations and elastic bands of a clean wall in our DFT code, with starts or steps proposed by the learned potential PET-MAD and a rough term for long-range fields, 2 runs (132 atoms): 6,402 to 20,406 s each on 16 vCPUs (AMD EPYC, Intel Xeon).", "r²SCAN single points in our DFT code, with a search for lower electronic states (132 atoms): 1,138 s on 16 vCPUs (Intel Xeon).", "PBEsol relaxation of the unit cell in our DFT code, with starts or steps proposed by the learned potential PET-MAD, and its Berry phases (12 atoms): 91 s on 8 vCPUs (AMD EPYC).", "PBEsol relaxations and elastic bands of a clean wall in our DFT code, with starts or steps proposed by the learned potential PET-MAD and a rough term for long-range fields, 2 runs (132 atoms): 5,760 to 6,367 s each on 16 vCPUs (AMD EPYC).", "PBEsol single points in our DFT code, with a search for lower electronic states (132 atoms): 504 s on 16 vCPUs (Intel Xeon)."]}